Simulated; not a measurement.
{"formula": "Ni3PtO2(BO3)2", "space_group": "C2/m", "property": "lattice thermal conductivity", "of": {"temperature_K": 300}, "method": {"name": "the phonons' Boltzmann equation with three-phonon, four-phonon and isotope scattering but none by spins, and wave-like tunnelling between branches, on forces from r²SCAN+U", "program": "The DFT code, phono3py 4.13 and FourPhonon 1.3, with our own scripts for the force constants", "known_error": "In our test of r²SCAN near 300 K on 44 crystals that are bonded in three dimensions, it lay typically 13% above single crystals' measured values and 50% above polycrystals', and one in ten was off by a factor of 2. None of those was a metal or a magnet, or held hydrogen."}, "notes": ["Ni and Pt are ordered here on sites with like surroundings, over which a real sample may mix them at random. The conductivity is the ordered model's. Scattering by disorder is left out, so the disordered alloy's may be several times lower, above all where it mixes unlike masses.", "The conductivity is a mean over directions, for the perfect lattice as it is at 0 K, whether or not that survives to this temperature.", "The force constants were fitted to the forces in 50 randomly displaced supercells, with Born charges found by perturbation theory with PBEsol+U, on the crystal as relaxed in that, with a U of 6.2 eV on Ni.", "The forces are those of the antiferromagnetic state that was calculated, at 0 K. Heat that the spins carry is left out, and so is their scattering of phonons. That scattering would lower the lattice's part, above all where the spins are disordered. In our test at 300 K, MnF₂, MnO and MnTe, and NiO and Fe₂O₃ with a U, came out at 0.7 to 1.4 times their measured conductivities, but Cr₂O₃ at 3.4 times.", "The strongest bonds set the cubic forces' share, which says little of a loosely held atom.", "The carriers' medians are weighted by the heat that each mode carries, and that of the free path needn't be the product of the other two. These medians follow whichever modes still carry the heat, so more scattering can raise them.", "The carriers' speed along a direction is only its part that way, and the figures that name no direction are of the mean.", "Branches are counted from the lowest at each wavevector.", "The phonons' mesh has 546 wavevectors, and a listed mode's share of the heat is that of all its equivalent wavevectors together. The modes nearest Γ also stand for the longer waves that the mesh misses, so their shares, and those of the lowest frequencies, depend on the mesh.", "Tunnelling between branches is in the conductivity, and is left out of the shares of the heat and of the medians.", "The grains' walls are taken to scatter every phonon. The values by axis within one grain include tunnelling.", "An element's sites are numbered in the order in which the structure lists them.", "The heat capacity and the diffusivity too are the vibrations' alone.", "Wavevectors q are in the reciprocal axes of the conventional cell.", "The values leave out spin–orbit coupling.", "The remaining notes are on the crystal's structure and ground state.", "In our tests on oxides of divalent Mn or Ni, the gap in r²SCAN with a U was mostly too narrow, by up to 1.8 eV.", "r²SCAN+U can choose the wrong magnetic order, or give one to a crystal that really has none."], "structure": {"cell": {"a": 16.596, "b": 3.111, "c": 5.221, "beta": 90.97}, "sites": [["Ni", "2a", 0, 0, 0], ["Ni", "4i", 0.1834, 0, 0.344], ["Pt", "2d", 0, 0.5, 0.5], ["B", "4i", 0.3488, 0, 0.1494], ["O", "4i", 0.0589, 0, 0.3418], ["O", "4i", 0.3074, 0, 0.373], ["O", "4i", 0.3203, 0, 0.9087], ["O", "4i", 0.4359, 0, 0.1693]], "relaxed_in": "r²SCAN+U (U = 2.4 eV on Ni)", "starting_structure": "a guess, made by putting other elements into another crystal's structure, and relaxing or resizing it with learned potentials"}, "values": {"conductivity_W_per_m_K": 23, "conductivity_by_axis_W_per_m_K": {"a": 13, "b": 34, "c": 22}, "isotopically_pure_conductivity_W_per_m_K": 23, "conductivity_in_100_nm_grains_W_per_m_K": 12, "conductivity_by_axis_within_one_100_nm_grain_W_per_m_K": {"a": 5.0, "b": 20, "c": 10}, "frequency_below_which_heat_is_carried_in_100_nm_grains_cm-1": {"50%": 117, "90%": 223}, "percent_of_heat_by_the_lowest_three_branches_in_100_nm_grains": 63, "lattice_thermal_diffusivity_mm2_per_s": 8.0, "isochoric_heat_capacity_MJ_per_m3_K": 2.85, "heat_carriers": {"median_free_path_nm": 84, "median_speed_km_per_s": 3.3, "median_lifetime_ps": 23, "percent_of_heat_capacity_that_carries_half_the_heat": 1.2}, "heat_carriers_along_the_best_direction": {"median_speed_km_per_s": 2.6, "median_lifetime_ps": 16, "percent_of_heat_capacity_that_carries_half_the_heat": 1.7}, "heat_carriers_along_the_worst_direction": {"median_speed_km_per_s": 2.6, "median_lifetime_ps": 44, "percent_of_heat_capacity_that_carries_half_the_heat": 0.16}, "frequency_below_which_heat_is_carried_cm-1": {"50%": 80, "90%": 177}, "percent_of_heat_by_frequency_cm-1": {"0 to 25": 5, "25 to 50": 20, "50 to 75": 19, "75 to 100": 17, "100 to 125": 12, "125 to 150": 9, "150 to 175": 6, "175 to 200": 3, "200 to 225": 3, "225 to 250": 1, "over 250": 4}, "percent_of_heat_by_branch": {"1": 31, "2": 26, "3": 20, "4": 7, "5": 3, "6": 1, "7 to 42": 11}, "modes_that_carry_the_most_heat": [{"branch": 2, "at": "q = (1/3, 0, 0)", "equivalent_wavevectors": 2, "frequency_cm-1": 26, "speed_km_per_s": 3.8, "lifetime_ps": 300, "percent_of_heat": 3.1}, {"branch": 1, "at": "q = (0, 1/13, 1/7)", "equivalent_wavevectors": 4, "frequency_cm-1": 41, "speed_km_per_s": 3.4, "lifetime_ps": 130, "percent_of_heat": 2.5}, {"branch": 3, "at": "q = (0, 1/13, 0)", "equivalent_wavevectors": 2, "frequency_cm-1": 53, "speed_km_per_s": 6.4, "lifetime_ps": 61, "percent_of_heat": 2.4}, {"branch": 3, "at": "q = (1/3, 1/13, 0)", "equivalent_wavevectors": 4, "frequency_cm-1": 63, "speed_km_per_s": 5.7, "lifetime_ps": 47, "percent_of_heat": 2.3}, {"branch": 1, "at": "q = (1/3, 0, 0)", "equivalent_wavevectors": 2, "frequency_cm-1": 18, "speed_km_per_s": 2.7, "lifetime_ps": 440, "percent_of_heat": 2.2}, {"branch": 2, "at": "q = (0, 1/13, 1/7)", "equivalent_wavevectors": 4, "frequency_cm-1": 47, "speed_km_per_s": 3.8, "lifetime_ps": 86, "percent_of_heat": 2.1}, {"branch": 1, "at": "q = (1/3, 1/13, 0)", "equivalent_wavevectors": 4, "frequency_cm-1": 35, "speed_km_per_s": 3.5, "lifetime_ps": 99, "percent_of_heat": 1.9}, {"branch": 2, "at": "q = (0, 0, 1/7)", "equivalent_wavevectors": 2, "frequency_cm-1": 36, "speed_km_per_s": 4.0, "lifetime_ps": 110, "percent_of_heat": 1.9}], "heat_capacity_weighted_anharmonic_linewidth_percent_of_frequency": 0.93, "cubic_forces_at_classical_thermal_displacements_percent_of_harmonic": 13, "four_phonon_percent_of_heat_carrying_phonons_scattering": 4, "tunnelling_percent_of_conductivity": 1}, "ground_state": {"method": "r²SCAN+U", "program": "dft", "energy_above_hull_meV_per_atom": 0, "magnetic_order": "antiferromagnetic"}, "notes_on_the_results": {"notes": ["The conductivity would be 4% higher without four-phonon scattering, and 1% lower in the relaxation-time approximation.", "Our own correction for the longest sound waves, which phono3py's mesh samples poorly, gives 13% of the conductivity.", "By the fitted force constants, the lowest optical mode at Γ is 84 cm⁻¹, moving the atoms mostly along b, with 50% of its kinetic energy on Ni (40% on Ni2), 26% on O (10% on O2) and 22% on Pt; and the lowest mode of the waves that double the cell, at the zone-boundary point q = (1, 0, 0), is 42 cm⁻¹, moving the atoms mostly along b, with 57% of its kinetic energy on Pt, 22% on Ni (19% on Ni1) and 19% on O (10% on O4). A mode can be low because its atoms are heavy, so these shares needn't show which atom is held most loosely.", "A separate calculation of its harmonic spectrum, by frozen waves, found no imaginary mode at its own wavevectors."]}, "run_times": {"this_property": ["Drawing of randomly displaced supercells: 3 s on 4 vCPUs (Intel Xeon).", "r²SCAN+U single point, 54 runs (spin-polarised): from 15 s (84 atoms, 4 k-points) to 2.3 min (140 atoms, 2×2×2 k-mesh) on 16 vCPUs, summing to 48 min.", "PBEsol+U single point (28 atoms, 40 k-points, spin-polarised): 22 s on 4 vCPUs (Intel Xeon).", "PBEsol+U single point (28 atoms, 144 k-points, spin-polarised): 22 s on 16 vCPUs (Intel Xeon).", "PBEsol+U relaxation (28 atoms, 40 k-points, spin-polarised, 5 steps): 10 s on 16 vCPUs (AMD EPYC).", "PBEsol+U single point with band energies, 3 runs (28 atoms, 144 k-points, spin-polarised): from 21 s (bands at 90 k-points) to 32 s (bands at 15 k-points) on 16 vCPUs, summing to 80 s.", "PBEsol+U DFPT permittivity and Born charges with their ground state (28 atoms, 81 k-points, further k-points of its own for the field's response, spin-polarised): 1.9 min on 16 vCPUs (Intel Xeon).", "phono3py and FourPhonon, phonon Boltzmann transport with three-phonon scattering and randomly sampled four-phonon processes, after a fit of force constants to given forces (14 atoms, 546 three-phonon q-points): 5.8 min on 16 vCPUs (Intel Xeon).", "Together these used 15 vCPU-hours."]}}